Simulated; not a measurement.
{"formula": "Zr2FeRu", "space_group": "P4/mmm", "property": "optical response and colour of a metal", "method": {"name": "r²SCAN", "program": "dft", "known_error": "In our tests on 21 metals, its reflectance near 633 nm missed the measured one by 4 percentage points in the median, but by 19 to 28 in copper, TiN and AuAl₂, and in an earlier test by 38 in VN."}, "notes": ["The spectrum is that of independent particles, without local fields or spin–orbit coupling. The free electrons' damping isn't calculated, but taken as 0.1 eV. The transitions between bands are smeared by 0.1 eV, and their lifetimes, which would smooth peaks and dips, are left out.", "A reflectance is a flat surface's at normal incidence, and the colour is that of its mirror reflection in daylight. They and ε are means over polarisations. The film is free-standing and has that mean ε, and the sunlight is AM1.5G. The sphere is far smaller than the wavelength, and a value for a range is a mean over photon energy.", "These are the figures of the magnetic order that is given, and can change much with that order. The plasma energy and colour can be far off if the moments are false.", "The lowest plasmon is taken as the first energy at which ε₁ rises through zero with an ε₂ under 2, or under 5 if that zero is sharp. The strongest peak of energy loss can lie far higher. Over 8 eV ε₁ often grazes zero, so the plasmon can be many eV wide, and another zero could have counted. Its energy hasn't been tested against measurement.", "The remaining notes are on the crystal's structure and ground state.", "r²SCAN puts the magnetic metals Cr, Fe and Co too low in energy beside many of their compounds, so one that has been made can seem unstable, most of all where that element is among its competing phases.", "r²SCAN can give a metal moments that are too large, or that the real one lacks, and can choose the wrong order."], "values": {"unscreened_plasma_energy_of_free_electrons_eV": 3.82, "least_unscreened_plasma_energy_over_polarisations_eV": 3.31, "polarisation_of_plasmon_and_onset": "across c", "lowest_plasmon_eV": 13.02, "interband_onset_eV": null, "reflectance_percent": {"450 nm": 53, "550 nm": 52, "633 nm": 52, "650 nm": 53}, "permittivity_at_633_nm": {"ε1": 6.1, "ε2": 23}, "interband_ε2": {"0.5 eV": 50, "0.75 eV": 46, "1 eV": 38, "1.25 eV": 30, "1.5 eV": 27, "2 eV": 22, "3 eV": 20, "5 eV": 14}, "colour_CIELAB": {"L*": 77, "a*": 0, "b*": -1, "C*": 1}, "sunlight_absorbed_by_an_opaque_piece_percent": 43, "daylight_through_a_10_nm_film_percent": 19, "width_of_hyperbolic_range_eV": 0.0, "absorption_of_a_small_sphere_in_water_um2_per_um3": {"400 to 700 nm": 10, "700 to 1350 nm": 4.5}, "mean_interband_ε2_from_800_to_2500_nm": 37}, "structure": {"cell": {"a": 3.233, "c": 6.415}, "sites": [["Zr", "2g", 0, 0, 0.2443], ["Fe", "1c", 0.5, 0.5, 0], ["Ru", "1d", 0.5, 0.5, 0.5]], "relaxed_in": "r²SCAN", "starting_structure": "a calculated one from the Alexandria database"}, "ground_state": {"method": "r²SCAN", "program": "dft", "energy_above_hull_meV_per_atom": 60, "magnetic_order": "antiferromagnetic"}, "notes_on_the_results": {"notes": ["The free electrons' plasma energy is 3.82 eV (4.1 across c and 3.3 along c). The plasmon is given for light polarised across c, where the crystal conducts best. That polarisation's ε₁ first rises through zero at 0.66 eV, but with an ε₂ of 54 that is too damped to count as a plasmon. The lowest zero that is sharp, or has little loss, is the plasmon at 13.02 eV.", "For light polarised across c, the ε₂ of the transitions between bands is already over 1 at 0.3 eV, the lowest energy that is looked at, so no onset is given. A clear window, in which it stays under 1 just above the plasmon, is looked for only where the plasmon lies under 5 eV.", "At 633 nm, depending on the polarisation, it reflects 51% across c and 54% along c, a contrast of 3 points.", "The absorption of a small sphere of it in water has no strong, clear peak between 0.5 and 5 eV, but rises to 38 μm² per μm³ by 5 eV. The sphere's plasmon needs ε₁ near −3.5 and a small ε₂.", "From 3.57 eV to 4.15 eV, ε₁ is negative for one polarisation and positive for another, and that is the widest of several such stretches. But to count as hyperbolic it has to be larger in size than ε₂ in both, and no such range is 0.05 eV wide. Within that stretch it comes nearest at 3.73 eV, where ε is −1.7 + 19i across c and 1.5 + 17i along c."]}, "run_times": {"this_property": ["r²SCAN single point with independent-particle optics (8 atoms, 1,734 k-points, 867-point k-mesh for the optics, 138 bands, k·p interpolation between the k-points, spin-polarised): 83 s on 16 vCPUs (AMD EPYC)."]}}